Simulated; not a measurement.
{"formula": "Ni3Si", "space_group": "Pm-3m", "property": "the elastic constants, and the bulk, shear and Young's moduli", "method": {"name": "small strains, starting from the crystal as relaxed in revPBE+D3", "program": "our DFT code", "run_in": "revPBE+D3", "as_run": ["Our DFT code strained the relaxed crystal, in revPBE+D3."], "in_general": "The cell is strained slightly along each independent direction, its atoms are relaxed, and the elastic constants are read from the stresses, in the ground state's own method and magnetic order. The moduli are Hill's means for a dense polycrystal at 0 K. They say how a perfect crystal gives at first, and nothing of when it yields or breaks. Our DFT code, VASP or ABINIT gives the forces and stresses, and our own scripts fit the constants to them. Outside our DFT code they also relax the atoms, and they correct VASP's stress for its cutoff."}, "notes": ["Our DFT code strained the relaxed crystal, in revPBE+D3."], "values": {"bulk_modulus_in_GPa": 245, "shear_modulus_in_GPa": 126, "Young's_modulus_in_GPa": 323}, "structure": {"cell": {"a": 3.446}, "sites": [["Ni", "3c", 0, 0.5, 0.5], ["Si", "1a", 0, 0, 0]], "relaxed_in": "revPBE+D3", "starting_structure": "a calculated one from the Materials Project"}, "notes_on_the_results": {"notes": ["Elastic constants in GPa (atoms relaxed under strains of about 2%): C₁₁ = 359, C₁₂ = 189, C₄₄ = 164.", "A polycrystal, by Hill's mean: bulk modulus 245 GPa, shear modulus 126 GPa, Young's modulus 323 GPa, Poisson's ratio 0.28."]}, "run_times": {"this_calculation": ["Our DFT code, revPBE+D3 relaxation in a fixed cell for the elastic constants, 2 runs (4 atoms, 21×21×21 k-mesh, 1 step): 11 to 14 s each on 16 vCPUs."]}}